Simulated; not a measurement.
{"formula": "Pd3Au4Bi", "space_group": "I4/mmm", "property": "optical response and colour of a metal", "method": {"name": "r²SCAN", "program": "dft", "known_error": "In our tests on 21 metals, its reflectance near 633 nm missed the measured one by 4 percentage points in the median, but by 19 to 28 in copper, TiN and AuAl₂, and in an earlier test by 38 in VN."}, "notes": ["The spectrum is that of independent particles, without local fields or spin–orbit coupling. The free electrons' damping isn't calculated, but taken as 0.1 eV. The transitions between bands are smeared by 0.1 eV, and their lifetimes, which would smooth peaks and dips, are left out.", "A reflectance is a flat surface's at normal incidence, and the colour is that of its mirror reflection in daylight. They and ε are means over polarisations. The film is free-standing and has that mean ε, and the sunlight is AM1.5G. The sphere is far smaller than the wavelength, and a value for a range is a mean over photon energy.", "r²SCAN puts the filled d bands of Au too high, so any transitions from them begin too low, in a true metal by some tenths of an eV.", "The lowest plasmon is taken as the first energy at which ε₁ rises through zero with an ε₂ under 2, or under 5 if that zero is sharp."], "structure": {"cell": {"a": 4.108, "c": 16.802}, "sites": [["Pd", "2a", 0, 0, 0], ["Pd", "4e", 0, 0, 0.2497], ["Au", "8g", 0, 0.5, 0.1353], ["Bi", "2b", 0, 0, 0.5]], "relaxed_in": "r²SCAN", "starting_structure": "a calculated one from the Alexandria database"}, "values": {"unscreened_plasma_energy_of_free_electrons_eV": 4.8, "least_unscreened_plasma_energy_over_polarisations_eV": 4.5, "polarisation_of_plasmon_and_onset": "none, as they are those of the mean ε", "lowest_plasmon_eV": null, "interband_onset_eV": null, "reflectance_percent": {"450 nm": 56, "550 nm": 62, "633 nm": 64, "650 nm": 65}, "permittivity_at_633_nm": {"ε1": -9.4, "ε2": 20}, "interband_ε2": {"0.5 eV": 67, "0.75 eV": 64, "1 eV": 48, "1.25 eV": 41, "1.5 eV": 33, "2 eV": 20, "3 eV": 11, "5 eV": 6.0}, "plasmonic_quality_−ε1/ε2_at_633_nm": 0.46, "colour_CIELAB": {"L*": 83, "a*": 0, "b*": 5, "C*": 5}, "sunlight_absorbed_by_an_opaque_piece_percent": 34, "daylight_through_a_10_nm_film_percent": 23, "width_of_hyperbolic_range_eV": 0.0, "absorption_of_a_small_sphere_in_water_um2_per_um3": {"400 to 700 nm": 17, "700 to 1350 nm": 3.8}, "mean_interband_ε2_from_800_to_2500_nm": 51}, "ground_state": {"method": "r²SCAN", "program": "dft", "energy_above_hull_meV_per_atom": 77, "magnetic_order": "none"}, "notes_on_the_results": {"notes": ["The free electrons' plasma energy is 4.80 eV (4.9 across c and 4.5 along c). The mean ε₁ first rises through zero at 9.40 eV, but with an ε₂ of 2.4 that is too damped to count as a plasmon. With such a loss a zero counts only if its width is under a fifth of its energy, and this one's width is 7.54 eV. The mean ε has no plasmon up to 24 eV.", "The mean ε₂ of the transitions between bands is already over 1 at 0.3 eV, the lowest energy that is looked at, so no onset is given.", "At 633 nm, depending on the polarisation, it reflects 62% across c and 68% along c, a contrast of 6 points.", "The absorption of a small sphere of it in water has no strong, clear peak between 0.5 and 5 eV, but rises to 75 μm² per μm³ by 5 eV. The sphere's plasmon needs ε₁ near −3.5 and a small ε₂.", "From 0.61 eV to 1.00 eV, ε₁ is negative for one polarisation and positive for another. But to count as hyperbolic it has to be larger in size than ε₂ in both, and no such range is 0.05 eV wide. Within that stretch it comes nearest at 0.71 eV, where ε is −36 + 76i across c and 1.7 + 69i along c."]}, "run_times": {"this_property": ["r²SCAN single point with independent-particle optics (8 atoms, 512 k-points, 132 bands, k·p interpolation between the k-points): 95 s on 4 vCPUs (AMD EPYC)."]}}